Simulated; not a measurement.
{"formula": "Nb2Ru3Sn2", "space_group": "R3m", "property": "second-order optical susceptibility", "method": {"name": "r²SCAN perturbation theory to third order, for the electrons at low frequency with the ions held", "program": "The DFT code, with our own scripts for the figures over directions", "known_error": "The error of these figures isn't known, since our tests against measurement counted no such run."}, "notes": ["The response has local fields but no excitons, and keeps r²SCAN's own gap, which is about 0.5 eV on its k-mesh, though a mesh can miss the band edges.", "The values leave out spin–orbit coupling.", "The remaining notes are on the crystal's structure and ground state.", "In an intermetallic compound, boride, carbide or silicide of a transition metal, the gap in r²SCAN can be too wide as well as too narrow."], "caution": "Some of these results are doubtful; see the notes after them.", "values": {"powder_d_pm_per_V": null, "largest_d_with_pump_and_harmonic_polarised_alike_pm_per_V": null}, "structure": {"cell": {"a": 4.44, "c": 21.544}, "sites": [["Nb", "3a", 0, 0, 0], ["Nb", "3a", 0, 0, 0.4931], ["Ru", "3a", 0, 0, 0.1235], ["Ru", "3a", 0, 0, 0.6191], ["Ru", "3a", 0, 0, 0.8717], ["Sn", "3a", 0, 0, 0.2535], ["Sn", "3a", 0, 0, 0.7425]], "relaxed_in": "r²SCAN", "starting_structure": "a calculated one from the Open Quantum Materials Database"}, "ground_state": {"method": "r²SCAN", "program": "dft", "energy_above_hull_meV_per_atom": 0, "magnetic_order": "none"}, "notes_on_the_results": {"notes": ["This run failed a check, so its figures are only in these notes, as calculated, and aren't given as values. In r²SCAN the gap is only 0.27 eV, under our limit of 0.3 eV, below which a response of third order may be far off.", "d = χ⁽²⁾/2 in pm/V, with x along a and z along c: d₃₃ = +359, d₃₁ = −75.7, d₂₂ = −11.7, and symmetry gives the rest.", "Kurtz and Perry's root mean square over orientations, as for a powder, is 149 pm/V. With the pump and its harmonic polarised alike, d reaches 359 pm/V, along c.", "The electrons' refractive index at low frequency is 5.356 for light polarised across c and 5.232 along it. Miller's ratio, the powder's d over the cube of the mean susceptibility of 27.2, is 0.007 pm/V. The run bounds its own numerical error at 0.65 pm/V in an entry of d."]}, "run_times": {"this_property": ["r²SCAN DFPT Raman tensors and χ⁽²⁾ with their ground state (7 atoms, 5×5×5 k-mesh, 11×11×11 k-mesh for the density and further k-points of its own for the field's response): 2.3 min on 16 vCPUs (AMD EPYC)."]}}